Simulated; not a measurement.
{"property": "core-level binding energies and their shifts (XPS)", "surface": "hydroxylated hexagonal La₂O₃(0001), with 10.0 OH per nm²", "species": "What this step leaves on the surface.", "step": "Later ligand exchange, on hydroxylated hexagonal La₂O₃(0001), with 10.0 OH per nm²: first Zr(NMe₂)₄ binds at O–H and loses NMe₂ as HNMe₂; and in this step the grafted group loses NMe₂ as HNMe₂ to another O–H", "equation": "O–H* + O–Zr(NMe₂)₃* → (O)₂Zr(NMe₂)₂* + HNMe₂", "notation": "A star marks what is bound to the surface. The atoms before a grafted atom count the surface's hydrogens that its ligands have taken, and it may be bonded to more. NMe₂ is dimethylamido.", "molecules": ["Zr(NMe₂)₄, tetrakis(dimethylamido)zirconium (TDMAZ)", "HNMe₂, dimethylamine"], "structure_from": "r²SCAN+rVV10 in our DFT code relaxed it, after a search with a learned potential. In that functional the step's energy is +0.25 eV, where a negative one is downhill. That doesn't show that the step occurs, and the product may have lower forms.", "series": ["Core levels after a step on several surfaces: first Zr(NMe₂)₄ binds at X–H and loses NMe₂ as HNMe₂; and in this step the grafted group loses NMe₂ as HNMe₂ to another X–H, changing the surface", "Core levels after a step on hydroxylated hexagonal La₂O₃(0001), with 10.0 OH per nm²: first M(NMe₂)₄ binds at O–H and loses NMe₂ as HNMe₂; and in this step the grafted group loses NMe₂ as HNMe₂ to another O–H, changing the central atom M", "Core levels after a step on hydroxylated hexagonal La₂O₃(0001), with 10.0 OH per nm²: first ZrL₄ binds at O–H and loses L as HL; and in this step the grafted group loses L as HL to another O–H, changing the ligand L", "Core levels after a step on hydroxylated hexagonal La₂O₃(0001), with 10.0 OH per nm²: first a precursor of Zr binds at O–H and loses NMe₂ as HNMe₂; and in this step the grafted group loses NMe₂ as HNMe₂ to another O–H, changing the rest of the precursor", "Core levels after a step on hydroxylated hexagonal La₂O₃(0001), with 10.0 OH per nm²: Zr(NMe₂)₄ loses one NMe₂ after another, the first as it arrives from the gas, changing the number of ligands already lost"], "slab": "The slab was cut from the bulk crystal, with 2 layers of five planes, of which the lowest is held. Water was split on it, at places that were sought with the learned potential PET-MAD and ranked in r²SCAN+rVV10. Its top layer is an oxyhydroxide, with one OH in twelve buried. Its back is bare and relaxed. Here its cell has 60 O, 36 La, 22 H, Zr, 4 C and 2 N in all, on 1.20 nm², which makes 0.83 of the added species per nm². The ending has many forms. This is the lowest that a search found in this cell, and an adsorbate may bring about a lower one. The clean face is metastable, as a rearranged form of a slab of 108 atoms lies about 0.2 eV lower in r²SCAN+rVV10.", "definition": "A binding energy is the energy that takes one electron out of that atom's core shell, with the other electrons relaxed and the nuclei held, as in the main line of an X-ray photoelectron spectrum (XPS). It counts from the clean face's vacuum level, with the substrate's own lines held where they are on the clean face, as spectra are aligned in practice. A measured spectrum counts from the sample's Fermi level, and so lies several eV lower, so it's the distances between the lines here, the substrate's included, that compare with one. A shift is this line less the other, so that a positive one is a higher binding energy. Its initial-state part is the change in the depth of the shell's Kohn–Sham level without a hole, and its final-state part is the rest, which is negative where the hole is better screened. Satellites, multiplets and vibrations are left out.", "method": "Plane-wave PAW DFT in VASP 6.6.1, in r²SCAN, HSE06 and PBEsol, all on that one structure, with a cutoff of 450 eV, real-space projectors, Gaussian smearing of 0.05 eV, the Γ point, and the Coulomb kernel cut off across the vacuum. The PAW files are O, La, H, Zr_sv, C and N_GW. Each energy is the difference of two self-consistent total energies, with and without the hole (ΔSCF). The hole is spherical and has no spin, and the rest of the core is frozen. The runs have no spin. The electron leaves the slab. Our own classical correction turns the thin slab, with a hole in every cell, into a thick solid with one hole. It treats the hole as a charge in a layered dielectric (after Komsa and Pasquarello, Phys. Rev. Lett. 110, 095505, 2013), whose permittivity is the slab's own answer to a field in r²SCAN. With a hole the bands' fillings are held, with few or no empty bands, so VASP's warnings of too few bands and of their order are expected. The energy is minimised until a step gains under 3 meV, or for at most 16 steps (twice, if those still gain over 30), in PBEsol from the ground state's orbitals, and then in each other functional from the last one's. That aims at the state which grows out of the ground state, though where the hole pulls an empty level down, electrons can drift into it. Charges are Bader's, from critic2, and count the hole's own. They're only a rough guide to a shift, since a hole makes its atom's basin swell, and the border between two atoms of one element moves easily. So a species' gain of Bader electrons overstates what the hole draws from the slab, most of all where its atom is bonded to the surface. A bond here is a distance within about 0.4 Å of the sum of two covalent radii.", "scale": "The calculation gives only differences, so each functional is made to match one measured line of each element, which no shift depends on: Zr 3d5/2 at 178.8 eV from the Fermi level in zirconium (as given by the X-Ray Data Booklet), with HSE06 made to match r²SCAN on ZrCl4 gas instead; N 1s at 405.52 eV in NH3 gas (as given by Jana and Herbert, 2023); C 1s at 290.84 eV in CH4 gas (as given by Wang and Chong, 2025); O 1s at 539.9 eV in H2O gas (as given by Ozaki et al., 2016). ", "known_errors": "Our lab check was on OH, water and small molecules on oxides, half of them on TiO₂. r²SCAN missed 14 measured shifts between two lines of one element in one sample by 0.30 eV on average, or 11% of their mean size (HSE06 by 0.31 eV and PBEsol by 0.29 eV), and by 1.1 at most, and had the right sign in 14 of the 14 of 0.2 eV or more. It missed 4 distances between lines of unlike elements by 0.34 eV on average, or 0.16% (HSE06 by 0.26 eV and PBEsol by 0.53 eV), and by 0.5 at most. That met our own marks. It had no case like this one, with such a species on this sort of substrate, so these values' errors may be larger. A transition metal's own line in a compound is less sure: r²SCAN missed 6 measured shifts of Ti, Cr, Fe and Co between gases by 0.45 eV on average, or 18% (HSE06 by 0.30 eV). The scale of Zr is set in a metallic crystal, and carries over to other materials less well. On such scales r²SCAN's binding energies of gases were off from measurements by -0.1 to +0.1 eV for Sn, -1.2 to -0.3 eV for Ti, -1.1 to -0.3 eV for Cr, +0.3 to +0.4 eV for Fe and +0.2 to +0.9 eV for Co (at most 0.3%), and no other element was tested. A distance between such a line and another element's has that error too, and shifts between like compounds should be surer. On the molecules by which we chose the PAW files, r²SCAN's shifts differed on average from those of all-electron PySCF, whose whole core relaxes, by 0.05 eV for Zr (2%; 4 molecules; 0.05 eV in the final-state part alone), 0.04 eV for N (1%; 8 molecules; 0.02 eV in the final-state part alone), 0.05 eV for C (1%; 10 molecules; 0.03 eV in the final-state part alone) and 0.03 eV for O (2%; 8 molecules; 0.05 eV in the final-state part alone). In tests on a few insulators and semiconductors, a line moved by 0.03 eV on average and 0.16 at most with the holes twice as far apart, at the same coverage (21 holes, in PBEsol); by 0.03 eV on average and 0.10 at most with a thicker slab (9 holes, in PBEsol); by 0.01 eV on average and 0.08 at most with a finer k-mesh (15 holes, in PBEsol); by 0.03 eV on average and 0.13 at most with a cutoff of 600 eV and exact projectors (9 holes, in r²SCAN). Between our thin slabs of one compound, the distance of the substrate's own lines from each other varies by up to about 0.4 eV (0.7 in SrTiO₃). No shift of a surface species from a free molecule was checked against measurements, and such a one also has the error of the face's vacuum level. The lines are for this coverage, and include the field of the species in the other cells. In three PBEsol tests outside metals, a quarter of the coverage moved a line by 0.14 to 0.37 eV, or 14 to 27% of the species' change to the vacuum level. A line also depends on its structure: bonds 0.02 Å shorter moved one molecule's Hf 4f by 0.22 eV.", "not_calculated": "La's line, which charge transfer splits in two.", "substrate": {"about": "Its own lines are of a hole on one atom near the clean slab's middle, which is only 6 Å under its outermost atoms, moved by their initial-state shifts to the mean of that element's atoms there.", "doubt": "The energy of the hole in O was slow to settle, so such a line, and the shifts from it, are less sure.", "binding_energy_eV": {"O 1s": {"r²SCAN": 532.08, "HSE06": 532.0, "PBEsol": 532.34}}, "standard_deviation_of_those_atoms'_levels_in_r²SCAN_eV": {"O": 0.11}, "electronic_permittivity_in_the_slab's_middle_in_r²SCAN": 4.2, "change_of_the_vacuum_level_from_the_clean_face's_in_r²SCAN_eV": 0.7}, "lines": [{"line": "Zr 3d5/2", "atom": "Zr1", "which_is": "Zr in C4H12N2Zr, bonded to 2 N, and to 3 O of the surface", "atoms_like_it_with_itself": 1, "bond_lengths_ang": {"N": [2.12, 2.19], "surface O": [1.95, 1.98, 2.26]}, "height_over_the_clean_face's_outermost_heavy_atom_ang": 1.0, "doubt": "Its energy was slow to settle, as La₂O₃'s is without a hole too, and so is a little less sure.", "binding_energy_eV": {"r²SCAN": 183.72, "HSE06": 183.71, "PBEsol": 183.43}, "shifts": [{"from": "free Zr(NMe2)4's Zr bonded to 4 N", "eV": {"r²SCAN": -1.5, "HSE06": -1.51, "PBEsol": -1.5}, "initial-state_part_in_r²SCAN_eV": -0.87, "final-state_part_in_r²SCAN_eV": -0.63}], "in_r²SCAN": {"bader_charge_without_and_with_the_hole_e": [2.47, 2.46], "species'_gain_of_bader_electrons_with_the_hole": 0.53, "correction_for_the_hole's_images_already_included_eV": 3.33}}, {"line": "N 1s", "atom": "N2", "which_is": "N in C4H12N2Zr, bonded to 2 C and Zr", "atoms_like_it_with_itself": 2, "bond_lengths_ang": {"C": [1.44, 1.44], "Zr": [2.12]}, "height_over_the_clean_face's_outermost_heavy_atom_ang": 2.8, "doubt": "Its energy was slow to settle, as La₂O₃'s is without a hole too, and so is a little less sure.", "binding_energy_eV": {"r²SCAN": 400.9, "HSE06": 400.95, "PBEsol": 401.04}, "shifts": [{"from": "free Zr(NMe2)4's N bonded to 2 C and Zr", "eV": {"r²SCAN": -1.94, "HSE06": -1.93, "PBEsol": -1.98}, "initial-state_part_in_r²SCAN_eV": -1.27, "final-state_part_in_r²SCAN_eV": -0.67}], "in_r²SCAN": {"bader_charge_without_and_with_the_hole_e": [-1.32, -1.22], "species'_gain_of_bader_electrons_with_the_hole": 0.22, "range_of_the_like_atoms'_initial-state_shifts_from_this_one_eV": [0.0, 0.14], "correction_for_the_hole's_images_already_included_eV": 3.54}}, {"line": "C 1s", "atom": "C3", "which_is": "C in C4H12N2Zr, bonded to 3 H and N", "atoms_like_it_with_itself": 4, "bond_lengths_ang": {"H": [1.1, 1.1, 1.11], "N": [1.45]}, "height_over_the_clean_face's_outermost_heavy_atom_ang": 2.5, "doubt": "Its energy was slow to settle, as La₂O₃'s is without a hole too, and so is a little less sure.", "binding_energy_eV": {"r²SCAN": 289.15, "HSE06": 289.18, "PBEsol": 289.09}, "shifts": [{"from": "free Zr(NMe2)4's C bonded to 3 H and N (the mean of 8 such atoms, at 290.89 eV in r²SCAN, which lie from 290.81 to 290.98)", "eV": {"r²SCAN": -1.74, "HSE06": -1.74, "PBEsol": -1.78}, "initial-state_part_in_r²SCAN_eV": -0.85, "final-state_part_in_r²SCAN_eV": -0.89}], "in_r²SCAN": {"bader_charge_without_and_with_the_hole_e": [0.37, -0.76], "species'_gain_of_bader_electrons_with_the_hole": 0.14, "range_of_the_like_atoms'_initial-state_shifts_from_this_one_eV": [-0.08, 0.02], "correction_for_the_hole's_images_already_included_eV": 3.48}}, {"line": "O 1s", "atom": "O4", "which_is": "surface O bonded to H and 2 La, and to Zr of the species", "atoms_like_it_with_itself": 1, "bond_lengths_ang": {"H": [0.96], "La": [2.54, 2.56], "species Zr": [2.26]}, "height_over_the_clean_face's_outermost_heavy_atom_ang": 0.0, "doubt": "Its energy was slow to settle, as La₂O₃'s is without a hole too, and so is a little less sure.", "binding_energy_eV": {"r²SCAN": 534.78, "HSE06": 534.76, "PBEsol": 534.77}, "shifts": [{"from": "the substrate's own line", "eV": {"r²SCAN": 2.69, "HSE06": 2.76, "PBEsol": 2.43}, "initial-state_part_in_r²SCAN_eV": 1.39, "final-state_part_in_r²SCAN_eV": 1.3}], "in_r²SCAN": {"bader_charge_without_and_with_the_hole_e": [-1.36, -0.84], "correction_for_the_hole's_images_already_included_eV": 3.18}}, {"line": "O 1s", "atom": "O5", "which_is": "surface O bonded to 2 La, and to Zr of the species", "atoms_like_it_with_itself": 2, "bond_lengths_ang": {"La": [2.44, 2.48], "species Zr": [1.98]}, "height_over_the_clean_face's_outermost_heavy_atom_ang": -0.1, "doubt": "Its energy was slow to settle, as La₂O₃'s is without a hole too, and so is a little less sure.", "binding_energy_eV": {"r²SCAN": 532.45, "HSE06": 532.4, "PBEsol": 532.63}, "shifts": [{"from": "the substrate's own line", "eV": {"r²SCAN": 0.37, "HSE06": 0.4, "PBEsol": 0.29}, "initial-state_part_in_r²SCAN_eV": 0.15, "final-state_part_in_r²SCAN_eV": 0.22}], "in_r²SCAN": {"bader_charge_without_and_with_the_hole_e": [-1.32, -0.81], "range_of_the_like_atoms'_initial-state_shifts_from_this_one_eV": [0.0, 0.14], "correction_for_the_hole's_images_already_included_eV": 3.18}}], "agreement_of_the_functionals": {"shifts_whose_sign_they_agree_on": 5, "shifts_whose_sign_they_disagree_on": 0, "their_mean_span": "0.11 eV, or 6% of the shifts' mean size"}, "clean_face's_top_atoms'_binding_energies_in_r²SCAN_eV": ["O bonded to H and 2 La, 0.0 Å deep: 534.17", "O bonded to H and 3 La, 0.3 Å deep: 534.66", "O bonded to 4 La, 2.4 Å deep: 532.16", "O bonded to 6 La, 3.3 Å deep: 531.82", "O bonded to 5 La, 3.2 Å deep: 531.90"], "structure": {"about": "In Å, with z along the outward normal. The atoms with lines are numbered, and the rest of the species and the slab's nearest atoms follow.", "cell_ang": [[11.786, 0.0, 0.0], [-5.893, 10.207, 0.0], [0.0, 0.0, 27.0]], "atoms": ["Zr1 0.00 0.00 0.00", "N2 -0.98 0.51 1.81", "C3 2.75 -0.19 1.47", "O4 -1.61 1.24 -0.99", "O5 1.07 1.18 -1.17", "N 1.78 -1.01 0.78", "C 1.76 -2.34 1.33", "H 3.78 -0.56 1.35", "H 2.72 0.84 1.09", "H 2.56 -0.13 2.56", "H 0.98 -2.94 0.85", "H 1.57 -2.35 2.42", "H 2.72 -2.87 1.18", "C -1.54 1.76 2.22", "C -1.23 -0.53 2.78", "H -1.32 2.54 1.48", "H -1.14 2.11 3.18", "H -2.64 1.72 2.34", "H -0.76 -0.32 3.76", "H -2.30 -0.68 2.97", "H -0.83 -1.49 2.44", "H -2.41 1.50 -0.52", "O -0.63 -1.50 -1.08", "H 3.10 -1.52 -0.61", "H 3.62 0.82 -0.92", "H 1.76 -4.91 -0.24", "La 1.89 -0.34 -2.88", "La -0.30 2.50 -2.76", "La -2.43 -0.46 -2.72", "H 1.45 3.84 -0.90", "H -2.08 4.00 -0.88", "O 1.55 -4.87 -1.18", "O -4.46 1.01 -1.69", "O 3.61 -1.77 -1.41", "O -0.33 0.20 -3.58", "O -1.98 4.06 -1.83", "O 1.32 4.09 -1.82", "O 4.01 1.02 -1.78", "H -4.55 0.69 -0.79", "O 1.99 1.91 -4.19", "O -2.60 1.95 -4.16", "La -0.33 -3.66 -2.26"]}, "run_times": ["the ground state of a slab in VASP, in PBEsol and then r²SCAN and then HSE06, with its answer to a field (125 atoms): 4,877 s on 16 vCPUs (AMD EPYC).", "a core hole of a slab in VASP, in PBEsol and then r²SCAN and then HSE06, 5 runs (125 atoms): 1,976 to 3,136 s each on 16 vCPUs (AMD EPYC, Intel Xeon)."]}